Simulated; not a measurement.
{"material": "amorphous La₀.₇Sc₀.₃O₁.₅ on InGaAs₂", "family": "amorphous insulators on silicon, germanium and other cubic channels", "design": {"channel": "InGaAs2", "host": "La", "guest": "Sc", "share": 0.3, "nitrogen": 0}, "what": "one cell of amorphous La₀.₇Sc₀.₃O₁.₅", "formula": "La28Sc12O60", "method": "Quenched from the melt with the learned potential PET-MAD, which also gave the vibrations, and relaxed with its cell in r²SCAN (our DFT code). The gap with vibrations is from one snapshot, so its difference from the gap at rest is noisy. A gap is at Γ. It passes over one filled level for every 20 anions, and up to as many empty ones that are spread over fewer than ten atoms. The optical permittivity is from r²SCAN in VASP.", "check_against_measurements": {"summary": "This method failed its check, against internal photoemission from one group on 12 channels and photoemission from seven groups on silicon. Between channels, a change in the insulator's conduction edge over the channel's valence edge was 0.68 eV off (root mean square), where 0.5 was allowed and predicting no change gives 0.70. A change of insulator was 0.69 eV off for electrons, against 0.64, and 0.87 for holes, against 0.92. Without silica, both were about twice as far off as predicting no change. Against internal photoemission, the conduction edges of insulators other than silica lay 0.5 eV too low on silicon, on average, and 0.5 eV too high on germanium. Barriers for holes were 0.7 eV too high on average, and Al₂O₃'s and HfO₂'s on silicon 0.9 to 2.3 eV too high. Nine of the alloy channels weren't compared, SiGe among them. The channel's gap, which the barrier for electrons subtracts, is unchecked, as are the density, the permittivity and the bonds.", "properties": {}}, "caveats": ["By our own rule, a cell is partly crystallised if its cations' strongest Bragg peak is over half a perfect crystal's. Glassy ones have 0.15 to 0.4 of it, and some lie between.", "The hybrid's gaps of these glasses can miss those of real films by about 2 eV either way. Silica's is 9.9 eV against a measured 8.9 (Afanas'ev and Stesmans, 2000)."], "quench_ps": 13.8, "partly_crystallised": false, "density_g_cm3": 5.416, "optical_permittivity_zz": 4.115, "gap_ev": {"r2scan": 3.807, "hse06": 4.843, "dielectric_dependent_pbe0": 5.521, "dielectric_dependent_pbe0_with_vibrations": 5.005}, "cations": {"La": {"anions_around": 6.25, "median_bond_angstrom": 2.455}, "Sc": {"anions_around": 5.417, "median_bond_angstrom": 2.079}}, "largest_force_left_ev_angstrom": 0.063, "structure_from_learned_potential": {"lattice_angstrom": [[11.924, 0.0, 0.0], [0.0, 11.924, 0.0], [0.0, 0.0, 11.924]], "sites_fractional": [["La", 0.7917, 0.1571, 0.7922], ["La", 0.2578, 0.321, 0.5777], ["La", 0.5225, 0.1393, 0.685], ["Sc", 0.5221, 0.1754, 0.4097], ["La", 0.6762, 0.9351, 0.403], ["O", 0.6916, 0.135, 0.3805], ["O", 0.1355, 0.8412, 0.5565], ["La", 0.9237, 0.685, 0.9813], ["O", 0.8474, 0.8366, 0.3819], ["O", 0.5994, 0.2812, 0.5263], ["O", 0.8713, 0.537, 0.8603], ["O", 0.9479, 0.2795, 0.4058], ["O", 0.5252, 0.6881, 0.0462], ["La", 0.0228, 0.427, 0.8201], ["O", 0.0049, 0.0056, 0.3965], ["O", 0.8506, 0.7662, 0.1583], ["O", 0.1025, 0.529, 0.6686], ["O", 0.9087, 0.9997, 0.7429], ["Sc", 0.8906, 0.6768, 0.2958], ["O", 0.6575, 0.986, 0.7238], ["Sc", 0.9789, 0.2409, 0.034], ["O", 0.2228, 0.0449, 0.2244], ["La", 0.2257, 0.1811, 0.8711], ["O", 0.4817, 0.4986, 0.3397], ["La", 0.3886, 0.8597, 0.8998], ["O", 0.0214, 0.8783, 0.052], ["La", 0.675, 0.8265, 0.1057], ["La", 0.1352, 0.7066, 0.7019], ["O", 0.0327, 0.1233, 0.9319], ["O", 0.6655, 0.3477, 0.0602], ["O", 0.3466, 0.2113, 0.7158], ["O", 0.0912, 0.5702, 0.9744], ["O", 0.7489, 0.3489, 0.2911], ["Sc", 0.0787, 0.453, 0.1015], ["O", 0.0649, 0.2945, 0.6596], ["La", 0.0099, 0.1156, 0.5979], ["La", 0.3837, 0.0813, 0.1225], ["Sc", 0.0118, 0.8364, 0.4417], ["O", 0.4113, 0.774, 0.5828], ["O", 0.3629, 0.2209, 0.0015], ["La", 0.4465, 0.5857, 0.7233], ["O", 0.9807, 0.7725, 0.8039], ["O", 0.3629, 0.4644, 0.8525], ["O", 0.7358, 0.5828, 0.045], ["O", 0.4489, 0.4532, 0.1043], ["La", 0.1036, 0.1643, 0.3259], ["La", 0.7912, 0.8497, 0.7413], ["La", 0.7008, 0.1871, 0.1852], ["O", 0.1145, 0.3382, 0.9701], ["O", 0.4777, 0.9147, 0.0827], ["La", 0.6341, 0.498, 0.1944], ["O", 0.9698, 0.6559, 0.4672], ["O", 0.6673, 0.806, 0.5603], ["La", 0.2812, 0.9798, 0.5824], ["O", 0.3983, 0.2933, 0.4289], ["O", 0.0702, 0.3034, 0.1911], ["O", 0.5635, 0.8, 0.2825], ["O", 0.4983, 0.1946, 0.2392], ["O", 0.2219, 0.5096, 0.1737], ["La", 0.0059, 0.442, 0.5185], ["La", 0.1795, 0.8691, 0.1546], ["Sc", 0.7841, 0.4317, 0.9646], ["O", 0.2557, 0.9917, 0.966], ["O", 0.5534, 0.754, 0.793], ["O", 0.7534, 0.7862, 0.9213], ["O", 0.7263, 0.9815, 0.2029], ["La", 0.5023, 0.3501, 0.9353], ["Sc", 0.6357, 0.6498, 0.9195], ["La", 0.3553, 0.3748, 0.2478], ["Sc", 0.7698, 0.276, 0.4721], ["O", 0.3003, 0.7605, 0.0574], ["O", 0.8747, 0.2979, 0.8962], ["O", 0.8255, 0.1896, 0.6071], ["O", 0.3256, 0.73, 0.2933], ["O", 0.4975, 0.0314, 0.4957], ["O", 0.416, 0.9657, 0.7294], ["O", 0.1804, 0.4316, 0.4152], ["O", 0.2944, 0.7049, 0.8191], ["O", 0.0588, 0.7794, 0.2894], ["La", 0.1668, 0.6061, 0.3334], ["La", 0.7599, 0.6176, 0.5254], ["La", 0.917, 0.9543, 0.2121], ["Sc", 0.9149, 0.3663, 0.2566], ["O", 0.7426, 0.6093, 0.3365], ["O", 0.9879, 0.5292, 0.2577], ["O", 0.3818, 0.4678, 0.5878], ["O", 0.6041, 0.5073, 0.8494], ["O", 0.9071, 0.4052, 0.0847], ["O", 0.5776, 0.5682, 0.5511], ["La", 0.0617, 0.9492, 0.87], ["La", 0.2965, 0.5727, 0.9916], ["O", 0.8147, 0.434, 0.5301], ["La", 0.4769, 0.6914, 0.4256], ["Sc", 0.5357, 0.8604, 0.6621], ["Sc", 0.5076, 0.4219, 0.492], ["Sc", 0.4336, 0.7691, 0.1647], ["O", 0.1581, 0.0371, 0.7204], ["O", 0.8973, 0.1559, 0.1624], ["O", 0.1908, 0.1408, 0.4995], ["O", 0.6134, 0.2188, 0.8295]]}, "structure_after_r2scan": {"lattice_angstrom": [[12.272, 0.368, -0.598], [0.368, 11.93, 0.591], [-0.598, 0.591, 11.356]], "sites_fractional": [["La", 0.7839, 0.1434, 0.7982], ["La", 0.2598, 0.3678, 0.6339], ["La", 0.4908, 0.1374, 0.7002], ["Sc", 0.5758, 0.1881, 0.4468], ["La", 0.6806, 0.9457, 0.3875], ["O", 0.7318, 0.138, 0.402], ["O", 0.0932, 0.8518, 0.5823], ["La", 0.9047, 0.6629, 0.0201], ["O", 0.8519, 0.8639, 0.357], ["O", 0.6523, 0.3222, 0.5074], ["O", 0.83, 0.5285, 0.7854], ["O", 0.963, 0.3022, 0.3925], ["O", 0.5536, 0.696, 0.0635], ["La", 0.9698, 0.3771, 0.7479], ["O", 0.0546, 0.9533, 0.3167], ["O", 0.8059, 0.7852, 0.1383], ["O", 0.0973, 0.4988, 0.6499], ["O", 0.9108, 0.9952, 0.7495], ["Sc", 0.8276, 0.6969, 0.303], ["O", 0.6609, 0.9753, 0.7855], ["Sc", 0.9581, 0.2354, 0.0292], ["O", 0.2907, 0.9895, 0.3181], ["La", 0.2247, 0.1738, 0.9074], ["O", 0.4732, 0.479, 0.3321], ["La", 0.3363, 0.8822, 0.8568], ["O", 0.0237, 0.8292, 0.0925], ["La", 0.6507, 0.8981, 0.0044], ["La", 0.0942, 0.6727, 0.7278], ["O", 0.9388, 0.0759, 0.9824], ["O", 0.6607, 0.354, 0.0455], ["O", 0.3624, 0.2311, 0.7916], ["O", 0.108, 0.5602, 0.926], ["O", 0.7572, 0.3701, 0.285], ["Sc", 0.094, 0.4266, 0.0493], ["O", 0.1201, 0.2513, 0.7127], ["La", 0.0454, 0.0983, 0.6387], ["La", 0.4026, 0.0484, 0.1771], ["Sc", 0.0171, 0.8125, 0.434], ["O", 0.4305, 0.7907, 0.5527], ["O", 0.3624, 0.2292, 0.0599], ["La", 0.4328, 0.6147, 0.7011], ["O", 0.9694, 0.7658, 0.8372], ["O", 0.3493, 0.474, 0.8115], ["O", 0.7402, 0.5638, 0.0316], ["O", 0.4485, 0.4565, 0.081], ["La", 0.0838, 0.1598, 0.3244], ["La", 0.8053, 0.8487, 0.7297], ["La", 0.6998, 0.2048, 0.1898], ["O", 0.0825, 0.3033, 0.9389], ["O", 0.4629, 0.9327, 0.0198], ["La", 0.6227, 0.5089, 0.1823], ["O", 0.9231, 0.6741, 0.4842], ["O", 0.6704, 0.8073, 0.5635], ["La", 0.2672, 0.9296, 0.5154], ["O", 0.4457, 0.2711, 0.5288], ["O", 0.0854, 0.2922, 0.1732], ["O", 0.5338, 0.8755, 0.2656], ["O", 0.5151, 0.1881, 0.2761], ["O", 0.2275, 0.4855, 0.1505], ["La", 0.016, 0.4977, 0.4501], ["La", 0.1913, 0.8554, 0.2061], ["Sc", 0.7556, 0.438, 0.9247], ["O", 0.2287, 0.0088, 0.0583], ["O", 0.5193, 0.771, 0.7996], ["O", 0.75, 0.7628, 0.8989], ["O", 0.7067, 0.0188, 0.1411], ["La", 0.4881, 0.3445, 0.9174], ["Sc", 0.6249, 0.6595, 0.9149], ["La", 0.3699, 0.3442, 0.2145], ["Sc", 0.8107, 0.2962, 0.4748], ["O", 0.3012, 0.7681, 0.0338], ["O", 0.8471, 0.2949, 0.8905], ["O", 0.8806, 0.2209, 0.6419], ["O", 0.3625, 0.7249, 0.2711], ["O", 0.5653, 0.0332, 0.5308], ["O", 0.3971, 0.9708, 0.6815], ["O", 0.1887, 0.4117, 0.4309], ["O", 0.2723, 0.7162, 0.7863], ["O", 0.1342, 0.7129, 0.3712], ["La", 0.2677, 0.5659, 0.3499], ["La", 0.7611, 0.5891, 0.5885], ["La", 0.8992, 0.9591, 0.1724], ["Sc", 0.9041, 0.383, 0.2273], ["O", 0.6899, 0.641, 0.3465], ["O", 0.9163, 0.5562, 0.2548], ["O", 0.3659, 0.5168, 0.541], ["O", 0.5917, 0.518, 0.8445], ["O", 0.9266, 0.4294, 0.0505], ["O", 0.578, 0.5625, 0.5695], ["La", 0.0453, 0.929, 0.9131], ["La", 0.2959, 0.583, 0.9776], ["O", 0.8647, 0.4388, 0.5468], ["La", 0.5193, 0.7086, 0.4093], ["Sc", 0.5372, 0.8799, 0.6485], ["Sc", 0.5124, 0.4256, 0.5024], ["Sc", 0.4442, 0.7879, 0.1315], ["O", 0.1736, 0.0093, 0.7988], ["O", 0.8934, 0.1931, 0.1837], ["O", 0.1739, 0.1021, 0.5061], ["O", 0.609, 0.2253, 0.8206]]}, "run_times": ["r²SCAN and HSE06 on the channel's crystal in our DFT code (8 atoms): 279 s on 16 vCPUs (AMD EPYC).", "melt, quench and vibrations of the glass with PET-MAD, 6 runs (100 atoms): 1,691 to 1,967 s each on 4 vCPUs (AMD EPYC).", "r²SCAN relaxation of the glass in our DFT code, 6 runs (100 atoms): 163 to 811 s each on 16 vCPUs (AMD EPYC, Intel Xeon).", "levels of the glass in our DFT code, once with HSE06 and twice with dielectric-dependent PBE0, 6 runs (100 atoms): 260 to 1,423 s each on 16 vCPUs (AMD EPYC, Intel Xeon).", "melt and quench of the insulator on the channel with PET-MAD, 10 runs (225 atoms): 645 to 1,132 s each on 16 vCPUs (AMD EPYC, Intel Xeon).", "r²SCAN relaxation of the stack in our DFT code, 10 runs (225 atoms): 244 to 1,208 s each on 16 vCPUs (AMD EPYC, Intel Xeon)."]}